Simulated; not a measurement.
{"formula": "C6H5Cl2NaO4S", "space_group": "P2_1/c", "property": "point defect", "of": {"defect": "C vacancy", "site": ["C", "4e", 0.4159, 0.0665, 0.7522]}, "method": {"name": "HSE06 supercell at one k-point, with the atoms held where r²SCAN+rVV10 left them after a search in PBEsol, and corrected for its size", "program": "VASP 6.6.1, with our DFT code for the band gap and the permittivities, and pydefect 0.10.1 for the correction"}, "notes": ["Only the nearest neighbours are listed, so longer bonds may be left out.", "The remaining notes are on the crystal's structure and ground state.", "The gap in r²SCAN+rVV10 is typically 20 to 30% too narrow, by our tests."], "caution": "Some of these results are doubtful; see the notes after them.", "structure": {"cell": {"a": 16.934, "b": 5.42, "c": 10.642, "beta": 105.64}, "sites": [["Na", "4e", 0.0805, 0.1006, 0.2156], ["H", "4e", 0.0661, 0.1537, 0.9218], ["H", "4e", 0.0855, 0.5738, 0.3496], ["H", "4e", 0.2603, 0.6681, 0.7503], ["H", "4e", 0.408, 0.1355, 0.1158], ["H", "4e", 0.4781, 0.1091, 0.8074], ["C", "4e", 0.2534, 0.5332, 0.1156], ["C", "4e", 0.2933, 0.6824, 0.2198], ["C", "4e", 0.296, 0.162, 0.5784], ["C", "4e", 0.3739, 0.6306, 0.2869], ["C", "4e", 0.3766, 0.2117, 0.6466], ["C", "4e", 0.4159, 0.0665, 0.7522], ["O", "4e", 0.05, 0.0706, 0.8373], ["O", "4e", 0.1058, 0.1395, 0.5616], ["O", "4e", 0.1258, 0.6996, 0.6058], ["O", "4e", 0.1395, 0.63, 0.9012], ["S", "4e", 0.1472, 0.5872, 0.04], ["Cl", "4e", 0.2518, 0.1516, 0.9469], ["Cl", "4e", 0.4213, 0.6908, 0.9216]], "relaxed_in": "r²SCAN+rVV10", "starting_structure": "a measured one from the Crystallography Open Database"}, "values": {"host_band_gap_eV": 4.79, "stable_charges": null, "transition_levels": [{"charges": "+1/0", "above_valence_band_eV": 0.19, "below_conduction_band_eV": 4.6}, {"charges": "0/-2", "above_valence_band_eV": null, "below_conduction_band_eV": null}]}, "ground_state": {"method": "r²SCAN+rVV10", "program": "our DFT code", "energy_above_hull_meV_per_atom": 225, "magnetic_order": "none"}, "notes_on_the_results": {"notes": ["Charges from +2 to −2 were calculated, in a supercell of 152 atoms whose images lie 10.8 Å apart. There, at one mean-value k-point, away from Γ, VASP relaxed eleven defect structures with PBEsol, and then, with r²SCAN+rVV10, the best at each charge that the defect held. A relaxation stops, often at its first step in the second functional, once it is predicted to gain under 4 meV more in the first or 8 meV in the second, and that gain is counted. One that runs out of steps may have up to 50 meV left. The size correction (after Kumagai and Oba) uses a static permittivity of 3.1 to 4.1 by axis. Of three sites it is on the one that is lowest at a charge of 0, by 0.26 and 0.31 eV in PBEsol. Its other charges were started only there, and on another site its levels may differ. Of the six sites that C has, only three were calculated.", "VASP then ran HSE06 on four of the defect's structures and on the perfect cell, with the atoms held. Those are the states that were stable in r²SCAN or might become so, and the hybrid hasn't tested any other charge. The valence-band top is the perfect cell's highest level, moved by r²SCAN's step from its k-point to the true top, and the gap of 4.8 eV is HSE06's by our DFT code.", "The study in r²SCAN has these doubts. At a charge of −2, but for the move of the conduction-band bottom to HSE06's, electrons are bound hardly more deeply than in the perfect crystal, if at all, and may lie on the host. So that charge isn't counted. Whether a charge more negative than 0 is stable isn't known, since that turns on an energy that this method can't give. The hybrid ran only on its structures, so a level beside a charge of −2 isn't settled here either.", "As the Fermi level rises through the gap, the defect's charge seems to go from +1 to 0, then −2. (+1/0) lies 0.19 eV above the valence-band top and 4.60 eV below the conduction-band bottom. (0/−2) isn't settled, and came out 4.43 eV above the valence-band top and 0.37 eV below the conduction-band bottom. It takes more than one electron at once (negative U), and there the charge −1 lies 0.33 eV higher.", "Counting from the valence-band top, the study from r²SCAN+rVV10's energies, in the same gap, has (+1/0) at 0.38 eV; (0/−2) at 4.37 eV. Not all of that study's levels are settled.", "At a charge of 0, one H atom nearby moves 1.8 Å towards the site, and then has 1 C at 1.10 Å, while one other H atom moves 1.5 Å, and 3 atoms have between them formed 1 C–H bond of 1.10 Å and 1 C–C bond of 1.50 Å. At a charge of +1, with one unpaired electron and 77% of the atoms' spin on two C and two Cl, one H atom nearby moves 1.7 Å towards the site, and then has 1 C at 1.10 Å, while one other H atom moves 1.6 Å, and 3 atoms have between them formed 1 C–H bond of 1.10 Å and 1 C–C bond of 1.49 Å. At a charge of −2, one H atom nearby moves 1.8 Å away from the site, and then has 1 C at 1.11 Å, while one other H atom moves 1.6 Å towards the site, and 4 atoms have between them formed 1 C–H bond of 1.11 Å and 1 C–C bond of 1.41 Å.", "In the study in r²SCAN, the last hole at a charge of +1 is bound hardly more deeply, if at all, than one that traps itself in the perfect crystal, which gains perhaps 0.29 eV with its self-interaction avoided. So it may belong or pass to the host, and that charge may not be stable. HSE06 often makes so wide a gap too narrow, by a few tenths of an eV or, in the widest, by over 2 eV, so levels may lie further from one edge or both than is given, and one just inside the true gap may be missed."], "on_the_method": {"known_error": "This sort of defect wasn't checked systematically, but donors' levels deeper than 0.1 eV were 0.3 eV from measured ones on average, and anion vacancies' 0.5 eV."}}, "run_times": {"this_property": ["Our DFT code, r²SCAN single point, 2 runs (76 atoms): 11 s (15 k-points) and 25 s (48 k-points) on 16 vCPUs (AMD EPYC).", "Our DFT code, r²SCAN single point with band energies, 7 runs (76 atoms): from 18 s (15 k-points, bands at 18 k-points) to 39 s (15 k-points, bands at 48 k-points) on 16 vCPUs (AMD EPYC), summing to 3.2 min.", "Our DFT code, HSE06 single point with band energies (76 atoms, 8 k-points, bands at 1 k-point): 4.8 min on 32 vCPUs (AMD EPYC).", "Our DFT code, r²SCAN DFPT Γ-point phonons, permittivity and Born charges with their ground state (76 atoms, 15 k-points, further k-points of its own for the field's response): 4.4 min on 16 vCPUs (AMD EPYC).", "pydefect, finite-size charge corrections, 15 runs: 2 to 3 s each on 4 vCPUs, summing to 33 s.", "Its runs, timed or not, include those on the perfect crystal, and the semilocal search for the defect's structures."]}}